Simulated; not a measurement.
{"formula": "BaBAsO5", "space_group": "P3_121", "property": "Pockels effect", "method": {"name": "r²SCAN perturbation theory for χ⁽²⁾, the Raman tensors, the Born charges and the vibrations at Γ, in a clamped cell at 0 K and at low optical frequency", "program": "The DFT code, with our own scripts for combining those by Veithen, Gonze and Ghosez's formula", "known_error": "In our tests on ten bulk crystals with gaps over 1.5 eV in r²SCAN, a main entry was typically 16% from the measured one and 0.6 to 1.3 times it, but three or four times off against films of AlN and GaN, and other entries were rougher."}, "notes": ["r is in Voigt's notation, with x along a and z along c. Symmetry gives the entries that aren't listed, and all change sign in the inverted crystal.", "Each largest value is over all polarisations of the light and directions of the field. The field's sense, which isn't given, is the one that makes r positive, and its parts' signs follow that.", "A field E changes the refractive index n by −n³rE/2.", "A direction in square brackets is a lattice vector's.", "The remaining notes are on the crystal's structure and ground state.", "The gap in r²SCAN is typically 20 to 30% too narrow, by our tests."], "values": {"largest_r_pm_per_V": 0.83, "largest_n3r_pm_per_V": 4.2, "largest_n3r_over_the_permittivity_along_the_field_pm_per_V": 0.48, "of_the_largest_r": {"light_polarised": "at θ = 53° from z and φ = −30° from x", "field": "along [110]", "electrons_part_pm_per_V": -0.02, "ions_part_pm_per_V": 0.85, "clamped_permittivity_along_the_field": 8.72, "vibrations_that_give_most": [{"frequency_cm-1": 83, "part_pm_per_V": 0.3, "kinetic_energy": "86% on Ba"}, {"frequency_cm-1": 114, "part_pm_per_V": 0.28, "kinetic_energy": "46% on Ba, 41% on O and 10% on As"}, {"frequency_cm-1": 75, "part_pm_per_V": 0.23, "kinetic_energy": "60% on O, 24% on Ba and 14% on As"}]}, "r_pm_per_V": {"r41": -0.62, "r11": 0.37}, "electrons_parts_pm_per_V": {"r41": 0.0, "r11": -0.03}, "ions_parts_pm_per_V": {"r41": -0.62, "r11": 0.4}, "refractive_indices_for_light_polarised": {"across c": 1.705, "along c": 1.736}}, "structure": {"cell": {"a": 7.32, "c": 7.122}, "sites": [["Ba", "3a", 0.3905, 0, "1/3"], ["B", "3a", 0.9037, 0, "1/3"], ["As", "3b", 0.3951, 0, "5/6"], ["O", "3b", 0.9715, 0, "5/6"], ["O", "6c", 0.1438, 0.3225, 0.023], ["O", "6c", 0.1508, 0.5845, 0.3151]], "relaxed_in": "r²SCAN", "starting_structure": "a measured one from the Crystallography Open Database"}, "ground_state": {"method": "r²SCAN", "program": "dft", "energy_above_hull_meV_per_atom": 0, "magnetic_order": "none"}, "notes_on_the_results": {"notes": ["The electrons' response keeps r²SCAN's own gap, which is about 4.6 eV on its k-mesh, though a mesh can miss the band edges. The cell is clamped, as above its acoustic resonances, so the part that a piezoelectric strain adds is left out.", "The product n³r is largest for about the same light and field as r.", "The ratio of n³r to the clamped permittivity along the field is largest for about the same light and field as r.", "The remaining notes are on the crystal's structure and ground state.", "The crystal's relaxation began in space group P3_1 with 24 atoms in the primitive cell, and ended within 0.03 Å of the higher symmetry of space group P3_121."]}, "run_times": {"this_property": ["r²SCAN DFPT Raman tensors and χ⁽²⁾ with their ground state (24 atoms, 3×3×3 k-mesh, further k-points of its own for the field's response): 2.0 min on 16 vCPUs (AMD EPYC).", "r²SCAN DFPT Γ-point phonons, permittivity and Born charges with their ground state (24 atoms, 4×4×4 k-mesh, further k-points of its own for the field's response): 2.2 min on 16 vCPUs (Intel Xeon).", "Together these used 67 vCPU-minutes."]}}